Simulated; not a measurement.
{"formula": "Bi3InSe6", "space_group": "R3m", "property": "effective masses", "method": {"name": "r²SCAN+rVV10 without spin–orbit coupling or phonons, as the bare bands' conductivity masses, averaged over each edge's carriers at 300 K", "program": "The DFT code and BoltzTraP2 26.3.1", "known_error": "In our tests on two lead chalcogenides, of whose gaps spin–orbit coupling takes much, masses without it were about four times the measured ones or more."}, "notes": ["A carrier's mass is the harmonic mean over directions.", "The distance to the next band is the least at one k-point, among the states within 0.1 eV of the edge.", "Coordinates of k are in the reciprocal axes of the conventional cell.", "The remaining notes are on the crystal's structure and ground state.", "The ground state's two gaps alone don't show whether spin–orbit coupling has inverted the bands.", "Without spin–orbit coupling, the gap in r²SCAN+rVV10 of a compound of Pb, Bi or Po can be far wider than the real one, as it is in PbTe and Bi₂Te₃.", "With spin–orbit coupling a gap in r²SCAN+rVV10 is usually too narrow, unless the bands are inverted, so it needn't be nearer the real one than the gap without."], "caution": "Some of these results are doubtful; see the notes after them.", "values": {"electron_mass_mₑ": 0.2, "electron_masses_by_direction_mₑ": {"in the ab plane": 0.15, "along c": 0.59}, "electron_density_of_states_mass_mₑ": 0.23, "effective_density_of_conduction_states_at_300_K_per_cm3": 2.7e+18, "conduction_bottom_at": "zone-boundary point k = (0, 0, 1.5)", "distance_to_the_next_conduction_band_eV": 0.22, "hole_mass_mₑ": 0.59, "hole_masses_by_direction_mₑ": {"in the ab plane": 0.61, "along c": 0.56}, "hole_density_of_states_mass_mₑ": 0.59, "effective_density_of_valence_states_at_300_K_per_cm3": 1.1e+19, "valence_top_at": "zone-boundary point k = (0, 0, 1.5)", "distance_to_the_next_valence_band_eV": 0.32}, "structure": {"cell": {"a": 4.095, "c": 58.088}, "sites": [["Bi", "3a", 0, 0, 0], ["Bi", "3a", 0, 0, 0.1029], ["Bi", "3a", 0, 0, 0.5035], ["In", "3a", 0, 0, 0.6023], ["Se", "3a", 0, 0, 0.1973], ["Se", "3a", 0, 0, 0.2994], ["Se", "3a", 0, 0, 0.409], ["Se", "3a", 0, 0, 0.6937], ["Se", "3a", 0, 0, 0.803], ["Se", "3a", 0, 0, 0.9137]], "relaxed_in": "r²SCAN+rVV10", "starting_structure": "a calculated one from the Materials Project"}, "ground_state": {"method": "r²SCAN+rVV10", "program": "dft", "energy_above_hull_meV_per_atom": 4, "magnetic_order": "none"}, "notes_on_the_results": {"notes": ["Spin–orbit coupling, which is left out, takes much of HSE06's gap, so the real masses may be far from these, and even several times lighter.", "Spin–orbit coupling may invert these bands, which would make these masses false."]}, "run_times": {"this_property": ["r²SCAN+rVV10 single point with band energies (10 atoms, 49 k-points, bands at 28 k-points): 27 s on 4 vCPUs (AMD EPYC).", "r²SCAN+rVV10 single point with band energies, 5 runs (10 atoms, 49 k-points): from 16 s (bands at 105 k-points) to 45 s (bands at 320 k-points) on 16 vCPUs, summing to 2.5 min.", "BoltzTraP2, band interpolation and Boltzmann transport (10 atoms, 4 bands, 344 irreducible k-points): 12 s on 4 vCPUs (AMD EPYC).", "Together these used 43 vCPU-minutes."]}}